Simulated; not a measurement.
{"property": "core-level binding energies and their shifts (XPS)", "surface": "Si(100)-(2×1), with one Cl on each dimer atom", "species": "H2O2 (hydrogen peroxide), after a reaction on the surface. It is split into H2O (with no bond to the surface) and O (bonded to the surface's Si). Within the adsorbate 1 O–O and 1 O–H bonds opened and 1 O–H bond formed. Within the slab 1 Si–Si bond opened.", "structure_from": "r²SCAN+rVV10 in our DFT code relaxed it, after a search with a learned potential. That search was for the whole adsorbate and met this product on the way, so other products may lie lower, and the barrier to it wasn't calculated. In that functional it lies at -5.64 eV from the clean slab and the free adsorbate.", "series": ["Core levels of the products of the adsorption of oxidants on Si(100)-(2×1), with one Cl on each dimer atom, changing the oxidant", "Core levels of the products of the adsorption of H2O2 on Si(100), changing how the surface is ended"], "slab": "The slab was cut from the bulk crystal, with 7 atomic layers and an H-capped back. The lowest 2 layers and their H are held. Here its cell has 56 Si, 18 H, 8 Cl and 2 O in all, on 1.18 nm², which makes 0.85 of the added species per nm².", "definition": "A binding energy is the energy that takes one electron out of that atom's core shell, with the other electrons relaxed and the nuclei held, as in the main line of an X-ray photoelectron spectrum (XPS). It counts from the clean face's vacuum level, with the substrate's own lines held where they are on the clean face, as spectra are aligned in practice. A measured spectrum counts from the sample's Fermi level, and so lies several eV lower, so it's the distances between the lines here, the substrate's included, that compare with one. A shift is this line less the other, so that a positive one is a higher binding energy. Its initial-state part is the change in the depth of the shell's Kohn–Sham level without a hole, and its final-state part is the rest, which is negative where the hole is better screened. Satellites, multiplets and vibrations are left out.", "method": "Plane-wave PAW DFT in VASP 6.6.1, in r²SCAN, HSE06 and PBEsol, all on that one structure, with a cutoff of 450 eV, real-space projectors, Gaussian smearing of 0.05 eV, a shifted 2×2 mesh, and the Coulomb kernel cut off across the vacuum. The PAW files are Si_GW, H, Cl_GW and O. Each energy is the difference of two self-consistent total energies, with and without the hole (ΔSCF). The hole is spherical and has no spin, and the rest of the core is frozen. The runs have no spin. The electron leaves the slab. Our own classical correction turns the thin slab, with a hole in every cell, into a thick solid with one hole. It treats the hole as a charge in a layered dielectric (after Komsa and Pasquarello, Phys. Rev. Lett. 110, 095505, 2013), whose permittivity is the slab's own answer to a field in r²SCAN. With a hole the bands' fillings are held, with few or no empty bands, so VASP's warnings of too few bands and of their order are expected. The energy is minimised until a step gains under 3 meV, or for at most 16 steps (twice, if those still gain over 30), in PBEsol from the ground state's orbitals, and then in each other functional from the last one's. That aims at the state which grows out of the ground state, though where the hole pulls an empty level down, electrons can drift into it. HSE06 took one point of that mesh, plus r²SCAN's change from there to the whole mesh. Charges are Bader's, from critic2, and count the hole's own. They're only a rough guide to a shift, since a hole makes its atom's basin swell, and the border between two atoms of one element moves easily. So a species' gain of Bader electrons overstates what the hole draws from the slab, most of all where its atom is bonded to the surface. A bond here is a distance within about 0.4 Å of the sum of two covalent radii.", "scale": "The calculation gives only differences, so each functional is made to match one measured line of each element, which no shift depends on: O 1s at 539.9 eV in H2O gas (as given by Ozaki et al., 2016); Si 2p3/2 at 107.1 eV in SiH4 gas (our estimate from the 107.3 eV that Ozaki et al., 2016 give for Si 2p, which we take for the doublet's centre).", "known_errors": "Our lab check was on bare and ended faces of Si, Ge, diamond and SiC, small organic molecules on Si and Ge, and bare III–V faces. r²SCAN missed 31 measured shifts between two lines of one element in one sample by 0.12 eV on average, or 25% of their mean size (HSE06 by 0.12 eV and PBEsol by 0.14 eV), and by 0.6 at most, and had the right sign in 24 of the 25 of 0.2 eV or more. It missed 6 distances between lines of unlike elements by 0.17 eV on average, or 0.06% (HSE06 by 0.16 eV and PBEsol by 0.24 eV), and by 0.3 at most. In a change of those from one species or surface to another it missed by 0.23 eV, or 25% of the changes' mean size. That met our own marks. On the molecules by which we chose the PAW files, r²SCAN's shifts differed on average from those of all-electron PySCF, whose whole core relaxes, by 0.03 eV for O (2%; 8 molecules; 0.05 eV in the final-state part alone) and 0.18 eV for Si (7%; 6 molecules; 0.11 eV in the final-state part alone). In tests on a few insulators and semiconductors, a line moved by 0.03 eV on average and 0.16 at most with the holes twice as far apart, at the same coverage (21 holes, in PBEsol); by 0.03 eV on average and 0.10 at most with a thicker slab (9 holes, in PBEsol); by 0.01 eV on average and 0.08 at most with a finer k-mesh (15 holes, in PBEsol); by 0.03 eV on average and 0.13 at most with a cutoff of 600 eV and exact projectors (9 holes, in r²SCAN). No shift of a surface species from a free molecule was checked against measurements, and such a one also has the error of the face's vacuum level. The lines are for this coverage, and include the field of the species in the other cells. In three PBEsol tests outside metals, a quarter of the coverage moved a line by 0.14 to 0.37 eV, or 14 to 27% of the species' change to the vacuum level. A line also depends on its structure: bonds 0.02 Å shorter moved one molecule's Hf 4f by 0.22 eV.", "substrate": {"about": "Its own lines are of a hole on one atom near the clean slab's middle, which is only 6 Å under its outermost atoms, moved by their initial-state shifts to the mean of that element's atoms there.", "binding_energy_eV": {"Si 2p3/2": {"r²SCAN": 104.93, "HSE06": 105.07, "PBEsol": 105.01}}, "standard_deviation_of_those_atoms'_levels_in_r²SCAN_eV": {"Si": 0.14}, "electronic_permittivity_in_the_slab's_middle_in_r²SCAN": 11.3, "change_of_the_vacuum_level_from_the_clean_face's_in_r²SCAN_eV": -0.29}, "lines": [{"line": "O 1s", "atom": "O1", "which_is": "O, bonded to 2 Si of the surface", "atoms_like_it_with_itself": 1, "bond_lengths_ang": {"surface Si": [1.63, 1.63]}, "height_over_the_clean_face's_outermost_heavy_atom_ang": -1.4, "binding_energy_eV": {"r²SCAN": 537.01, "HSE06": 536.97, "PBEsol": 536.98}, "shifts": [{"from": "free H2O2's O bonded to H and O", "eV": {"r²SCAN": -3.86, "HSE06": -3.92, "PBEsol": -3.99}, "initial-state_part_in_r²SCAN_eV": -0.33, "final-state_part_in_r²SCAN_eV": -3.53}], "in_r²SCAN": {"bader_charge_without_and_with_the_hole_e": [-1.62, -0.95], "species'_gain_of_bader_electrons_with_the_hole": 0.32, "correction_for_the_hole's_images_already_included_eV": 2.49}}, {"line": "O 1s", "atom": "O2", "which_is": "O in H2O (which has no bond to the surface), bonded to 2 H", "atoms_like_it_with_itself": 1, "bond_lengths_ang": {"H": [0.96, 0.96]}, "hydrogen_bonds": ["donated to Cl, 2.58 Å from the H"], "height_over_the_clean_face's_outermost_heavy_atom_ang": 0.4, "binding_energy_eV": {"r²SCAN": 538.13, "HSE06": 538.1, "PBEsol": 537.98}, "shifts": [{"from": "free H2O2's O bonded to H and O", "eV": {"r²SCAN": -2.75, "HSE06": -2.8, "PBEsol": -2.99}, "initial-state_part_in_r²SCAN_eV": -1.01, "final-state_part_in_r²SCAN_eV": -1.74}], "in_r²SCAN": {"bader_charge_without_and_with_the_hole_e": [-1.25, -0.78], "species'_gain_of_bader_electrons_with_the_hole": 0.14, "correction_for_the_hole's_images_already_included_eV": 2.85}}, {"line": "Si 2p3/2", "atom": "Si3", "which_is": "surface Si bonded to Cl and 2 Si, and to O of the species", "atoms_like_it_with_itself": 2, "bond_lengths_ang": {"Cl": [2.03], "Si": [2.34, 2.35], "species O": [1.63]}, "height_over_the_clean_face's_outermost_heavy_atom_ang": -1.9, "binding_energy_eV": {"r²SCAN": 106.6, "HSE06": 106.71, "PBEsol": 106.5}, "shifts": [{"from": "the substrate's own line", "eV": {"r²SCAN": 1.67, "HSE06": 1.64, "PBEsol": 1.49}, "initial-state_part_in_r²SCAN_eV": 1.04, "final-state_part_in_r²SCAN_eV": 0.63}], "in_r²SCAN": {"bader_charge_without_and_with_the_hole_e": [1.62, 0.69], "range_of_the_like_atoms'_initial-state_shifts_from_this_one_eV": [0.0, 0.09], "correction_for_the_hole's_images_already_included_eV": 2.46}}], "agreement_of_the_functionals": {"shifts_whose_sign_they_agree_on": 3, "shifts_whose_sign_they_disagree_on": 0, "their_mean_span": "0.18 eV, or 7% of the shifts' mean size"}, "clean_face's_top_atoms'_binding_energies_in_r²SCAN_eV": ["Si bonded to Cl and 3 Si, 1.9 Å deep: 105.80", "Si bonded to 4 Si, 3.2 Å deep: 104.85"], "structure": {"about": "In Å, with z along the outward normal. The atoms with lines are numbered, and the rest of the species and the slab's nearest atoms follow.", "cell_ang": [[10.872, 0.0, 0.0], [0.0, 10.872, 0.0], [0.0, 0.0, 22.0]], "atoms": ["O1 0.00 0.00 0.00", "O2 -1.52 -1.32 1.83", "Si3 -1.20 1.00 -0.48", "H -2.05 -1.86 2.43", "H -0.60 -1.50 2.08", "Si 1.00 -1.19 -0.50", "Cl -2.01 1.90 1.16", "Si -0.07 2.58 -1.80", "Si -2.81 -0.20 -1.71", "Cl 1.78 -2.01 1.22", "Cl -4.50 -1.52 1.35", "Cl -1.50 -4.47 1.36", "Si 2.60 -0.08 -1.79", "Si -3.73 -2.01 -0.51", "Si -0.19 -2.81 -1.72", "Si -2.00 -3.72 -0.50"]}, "run_times": ["the ground state of a slab in VASP, in PBEsol and then r²SCAN, with its answer to a field (84 atoms): 369 s on 16 vCPUs (AMD EPYC).", "the ground state of a slab in VASP, in PBEsol and then r²SCAN and then HSE06 (84 atoms): 460 s on 16 vCPUs (AMD EPYC).", "a core hole of a slab in VASP, in PBEsol and then r²SCAN, 3 runs (84 atoms): 232 to 365 s each on 16 vCPUs (AMD EPYC).", "a core hole of a slab in VASP, in PBEsol and then r²SCAN and then HSE06, 3 runs (84 atoms): 388 to 653 s each on 16 vCPUs (AMD EPYC)."]}